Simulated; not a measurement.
{"formula": "In2O3", "crystal": "In2O3", "space_group": "Ia-3", "property": "how much a point defect lowers the lattice thermal conductivity", "of": {"defect": "C on In's site", "site": "24d (0.2838, 0, 0.25)", "charge": 1, "unpaired_electrons": 0, "guest's_distance_from_that_site_in_r²SCAN_Å": 1.12, "masses_amu": {"C": 12.0, "In": 114.8}, "1e20_per_cm3_as_percent_of_the_atoms": 0.13}, "series": ["Defects on In's site in In2O3, at a charge of +1, as scatterers of heat", "C on In's site in In2O3, at each charge, as a scatterer of heat", "C on In's site in different crystals, at a charge of +1, as a scatterer of heat"], "method": {"programs": "VASP 6.6.1 for the forces, phono3py 4.13 for three-phonon scattering and the Boltzmann equation, FourPhonon 1.3 for four-phonon scattering, and our own scripts for the sum over the three lowest branches, isotope scattering (by Tamura's formula), relaxations, force constants and T-matrix", "steps": ["The defect's spin and starting structure were taken from a separate search of ours in VASP, among several structures. By that search's energies in r²SCAN, set against HSE06's band edges, this is its stable charge for Fermi levels from 0 to 2.58 eV above the valence-band top, in a gap of 2.61 eV.", "It was relaxed in r²SCAN in supercells of 80 and 160 sites, and from r²SCAN's structure in HSE06 and in PBEsol in 80, each at that method's own lattice constants, in a uniform background charge. Its distances and stretching constants are given for the large supercell in r²SCAN, and for the small one in the other two.", "In each of those, force constants were calculated for the guest and its first neighbours, and for any far-moved or spin-bearing atoms and their neighbours, by moves of ±0.02 Å, with symmetry used for equivalent atoms. In r²SCAN's small supercell that was done for the nearest 19 atoms, out to about the second neighbours, and every method takes the outer ones' part from there. In r²SCAN's large supercell it was also done for 2 atoms at the ends of the bonds beyond those that the strain weakens most, and every method takes their part from there. HSE06 and PBEsol take the change from the small supercell to the large one from r²SCAN. Further out, to about 9 Å, the change in the force constants comes from the defect's strain and the pure crystal's third-order constants.", "Each phonon's rate of scattering is the T-matrix's, which holds to all orders for one defect in an endless crystal (after Mingo and others, 2010). It's averaged over the defect's orientations, multiplied by the concentration, and added to the phonon's other rates. A rate that is given for a frequency is a weighted mean over the phonons within about 12% of it, each scaled to it as the fourth power (or within about 20% and as the square, for the pure crystal's). So near a sharp resonance it can be far from the rate at that very frequency. Mass and bonds interfere, so their separate parts don't add up to the whole. A resonance here is a frequency at which one scattering channel's phase shift rises through an odd multiple of π/2, where that channel scatters as strongly as it can. It may be sharp or very broad, and is counted only if the shift goes on by at least 0.1π before it falls back. The shifts are found with the crystal's spectrum smoothed over about 0.2% of its highest frequency, so a resonance that needs a sharper feature of that spectrum, such as a flat band's edge, isn't counted. In 200 tests on coarser grids of frequencies and wavevectors, 96% gave the same result within 3%. In the others the lowest resonance moved by up to 60%, or was found on only one grid.", "The pure crystal was relaxed in each method, at 0 K and with no thermal expansion. HSE06's was relaxed in r²SCAN with the hybrid's change in the forces and stress added, as found in a supercell of 80 atoms.", "Its harmonic force constants come from moving each atom by ±0.02 Å, in r²SCAN in a supercell of 160 atoms. HSE06's and PBEsol's are those, plus the method's own difference from r²SCAN in 80 atoms. Each supercell has one k-point, away from Γ, and a cutoff of 420 eV. The dipoles' long-range part has VASP's Born charges in PBEsol, and the electronic permittivity in r²SCAN from our DFT code. It's multiplied by 1.06 in HSE06 and 0.88 in PBEsol, as fitted to their distant force constants.", "Its third- and fourth-order constants were fitted to the forces in small, randomly shaken supercells, in r²SCAN and in PBEsol. HSE06 has no fit of its own. It takes r²SCAN's, with the third order multiplied by 1.03, the ratio of the two methods' cubic forces in one shaken supercell.", "The conductivity is the lattice's alone, with three-phonon, four-phonon and natural isotope scattering, and is a mean over directions unless one is named. Relaxation times were summed over a mesh of 343 wavevectors, except in the three lowest branches, which our own script summed over 6,000 distinct ones that crowd towards Γ. There the three- and four-phonon rates are interpolated, with the three-phonon ones near Γ calculated on meshes two and four times as fine. For longer waves than were calculated, both are taken to fall as the square of the frequency. What the full solution of the Boltzmann equation adds to the relaxation times' result was taken from a mesh of 125 wavevectors, and the tunnelling between branches was added."], "known_error": "This method missed our pass mark against measurements at 300 K. For 11 impurities that give few free carriers, r²SCAN's added thermal resistivity is typically off by a factor of 1.6, either way, where the mark was 1.5. The worst three are off by 2.5 to 3, and the conductivity itself typically by 22%. Of 21 pairs of their samples that differ clearly, 15 are in the right order. A twelfth impurity gave no result. No oxide is in that check. It's much worse for dopants that give free carriers. For five in Si, 3C-SiC and GaN, the measured added resistivity is typically four times r²SCAN's, and can be far more, probably because the carriers' own scattering is left out. So these values aren't those of a crystal with that many free carriers. The change in the force constants is cut off beyond the nearest atoms, in every method alike. Against r²SCAN's own forces for a frozen sound wave, on ten dopants, that put the bonds' part of the scattering off by about 10% in the middle of the acoustic band, and by a typical factor of 1.5 (2.7 at worst) at the lowest frequencies tested, either way. Against published calculations of 12 defects, r²SCAN's added resistivity is within 40% for nine. For three shallow dopants it's about two to four times smaller than theirs, which we haven't explained."}, "results": {"r²SCAN": {"mean_conductivity_at_300_K_without_free_carriers_W_per_m_K": {"pure": 12.9, "1e17 per cm³": 12.9, "1e18 per cm³": 12.8, "1e19 per cm³": 12.0, "1e20 per cm³": 8.52, "1e21 per cm³": 3.95}, "defects_per_cm3_that_lower_it_by": {"a tenth": 1.6e+19, "half": 2.6e+20}, "with_1e20_defects_per_cm3": {"fall_at_300_K_percent": 34, "added_thermal_resistivity_at_300_K_m_K_per_kW": 40, "conductivity_at_300_K_with_part_of_the_scattering_W_per_m_K": {"the change of mass alone": 12.3, "the change of the bonds alone": 7.9}, "other_conductivities_W_per_m_K": {"at 200 K": {"pure": 22.4, "with_defects": 12.0}, "at 400 K": {"pure": 9.29, "with_defects": 6.82}, "at 600 K": {"pure": 6.12, "with_defects": 4.99}, "with boundaries that limit free paths to 20 nm, at 300 K": {"pure": 3.85, "with_defects": 2.99}, "with boundaries that limit free paths to 100 nm, at 300 K": {"pure": 6.41, "with_defects": 4.35}, "with boundaries that limit free paths to 1000 nm, at 300 K": {"pure": 10.1, "with_defects": 6.43}}, "below_which_half_of_the_heat_is_carried_by_relaxation_times_at_300_K": {"frequency_THz": {"pure": 1.6}, "free_path_nm": {"pure": 140}}, "mean_scattering_rates_of_phonons_at_300_K_per_ns": {"0.5 THz": {"by_the_defects": 0.25, "by_their_mass_alone": 0.012, "by_their_bonds_alone": 0.24, "in_the_pure_crystal": 4.0}, "1 THz": {"by_the_defects": 4.0, "by_their_mass_alone": 0.18, "by_their_bonds_alone": 4.6, "in_the_pure_crystal": 14}, "1.5 THz": {"by_the_defects": 24, "by_their_mass_alone": 0.83, "by_their_bonds_alone": 52, "in_the_pure_crystal": 30}, "2 THz": {"by_the_defects": 87, "by_their_mass_alone": 2.4, "by_their_bonds_alone": 98, "in_the_pure_crystal": 52}, "3 THz": {"by_the_defects": 150, "by_their_mass_alone": 11, "by_their_bonds_alone": 160, "in_the_pure_crystal": 110}, "4 THz": {"by_the_defects": 140, "by_their_mass_alone": 35, "by_their_bonds_alone": 140, "in_the_pure_crystal": 190}}}, "lowest_resonance": {"frequency_THz": 2.3}, "the_guest's_neighbours": [{"to": "1 O", "distance_Å": 1.27, "stretching_constant_eV_per_Å2": 38.1}, {"to": "1 O", "distance_Å": 1.31, "stretching_constant_eV_per_Å2": 26.5}, {"to": "1 O", "distance_Å": 1.32, "stretching_constant_eV_per_Å2": 25.1}, {"to": "2 O", "distance_Å": 3.12, "stretching_constant_eV_per_Å2": -0.7}, {"to": "1 O", "distance_Å": 3.37, "stretching_constant_eV_per_Å2": -0.5}], "In's_neighbours_in_the_pure_crystal": [{"to": "2 O", "distance_Å": 2.14, "stretching_constant_eV_per_Å2": 6.1}, {"to": "2 O", "distance_Å": 2.21, "stretching_constant_eV_per_Å2": 3.6}, {"to": "2 O", "distance_Å": 2.23, "stretching_constant_eV_per_Å2": 3.3}], "principal_stiffnesses_against_moving_that_atom_alone_eV_per_Å2": {"C": [23.8, 56.5, 69.7], "In in the pure crystal": [12.9, 16.6, 19.3]}}, "HSE06": {"mean_conductivity_at_300_K_without_free_carriers_W_per_m_K": {"pure": 12.3, "1e17 per cm³": 12.3, "1e18 per cm³": 12.2, "1e19 per cm³": 11.5, "1e20 per cm³": 8.28, "1e21 per cm³": 3.92}, "defects_per_cm3_that_lower_it_by": {"a tenth": 1.7e+19, "half": 2.8e+20}, "with_1e20_defects_per_cm3": {"fall_at_300_K_percent": 33, "added_thermal_resistivity_at_300_K_m_K_per_kW": 39, "conductivity_at_300_K_with_part_of_the_scattering_W_per_m_K": {"the change of mass alone": 11.8, "the change of the bonds alone": 7.7}, "other_conductivities_W_per_m_K": {"at 200 K": {"pure": 21.1, "with_defects": 11.7}, "at 400 K": {"pure": 8.93, "with_defects": 6.63}, "at 600 K": {"pure": 5.99, "with_defects": 4.92}, "with boundaries that limit free paths to 20 nm, at 300 K": {"pure": 3.85, "with_defects": 3.0}, "with boundaries that limit free paths to 100 nm, at 300 K": {"pure": 6.29, "with_defects": 4.32}, "with boundaries that limit free paths to 1000 nm, at 300 K": {"pure": 9.77, "with_defects": 6.31}}, "below_which_half_of_the_heat_is_carried_by_relaxation_times_at_300_K": {"frequency_THz": {"pure": 1.6}, "free_path_nm": {"pure": 130}}, "mean_scattering_rates_of_phonons_at_300_K_per_ns": {"0.5 THz": {"by_the_defects": 0.24, "by_their_mass_alone": 0.011, "by_their_bonds_alone": 0.23, "in_the_pure_crystal": 4.2}, "1 THz": {"by_the_defects": 3.9, "by_their_mass_alone": 0.17, "by_their_bonds_alone": 4.5, "in_the_pure_crystal": 14}, "1.5 THz": {"by_the_defects": 23, "by_their_mass_alone": 0.79, "by_their_bonds_alone": 78, "in_the_pure_crystal": 32}, "2 THz": {"by_the_defects": 89, "by_their_mass_alone": 2.3, "by_their_bonds_alone": 70, "in_the_pure_crystal": 55}, "3 THz": {"by_the_defects": 150, "by_their_mass_alone": 11, "by_their_bonds_alone": 160, "in_the_pure_crystal": 120}, "4 THz": {"by_the_defects": 140, "by_their_mass_alone": 34, "by_their_bonds_alone": 140, "in_the_pure_crystal": 210}}}, "lowest_resonance": {"frequency_THz": 2.3}, "the_guest's_neighbours": [{"to": "1 O", "distance_Å": 1.27, "stretching_constant_eV_per_Å2": 39.1}, {"to": "1 O", "distance_Å": 1.3, "stretching_constant_eV_per_Å2": 30.4}, {"to": "1 O", "distance_Å": 1.31, "stretching_constant_eV_per_Å2": 27.9}, {"to": "2 O", "distance_Å": 3.13, "stretching_constant_eV_per_Å2": -0.7}, {"to": "1 O", "distance_Å": 3.45, "stretching_constant_eV_per_Å2": -0.4}], "In's_neighbours_in_the_pure_crystal": [{"to": "2 O", "distance_Å": 2.13, "stretching_constant_eV_per_Å2": 5.9}, {"to": "2 O", "distance_Å": 2.21, "stretching_constant_eV_per_Å2": 3.4}, {"to": "2 O", "distance_Å": 2.22, "stretching_constant_eV_per_Å2": 3.3}], "principal_stiffnesses_against_moving_that_atom_alone_eV_per_Å2": {"C": [25.8, 61.9, 74.2], "In in the pure crystal": [12.9, 16.7, 19.6]}}, "PBEsol": {"mean_conductivity_at_300_K_without_free_carriers_W_per_m_K": {"pure": 12.2, "1e17 per cm³": 12.2, "1e18 per cm³": 12.1, "1e19 per cm³": 11.4, "1e20 per cm³": 8.04, "1e21 per cm³": 3.74}, "defects_per_cm3_that_lower_it_by": {"a tenth": 1.6e+19, "half": 2.6e+20}, "with_1e20_defects_per_cm3": {"fall_at_300_K_percent": 34, "added_thermal_resistivity_at_300_K_m_K_per_kW": 43, "conductivity_at_300_K_with_part_of_the_scattering_W_per_m_K": {"the change of mass alone": 11.6, "the change of the bonds alone": 7.44}, "other_conductivities_W_per_m_K": {"at 200 K": {"pure": 21.1, "with_defects": 11.3}, "at 400 K": {"pure": 8.81, "with_defects": 6.43}, "at 600 K": {"pure": 5.85, "with_defects": 4.74}, "with boundaries that limit free paths to 20 nm, at 300 K": {"pure": 3.67, "with_defects": 2.85}, "with boundaries that limit free paths to 100 nm, at 300 K": {"pure": 6.1, "with_defects": 4.12}, "with boundaries that limit free paths to 1000 nm, at 300 K": {"pure": 9.62, "with_defects": 6.07}}, "below_which_half_of_the_heat_is_carried_by_relaxation_times_at_300_K": {"frequency_THz": {"pure": 1.5}, "free_path_nm": {"pure": 130}}, "mean_scattering_rates_of_phonons_at_300_K_per_ns": {"0.5 THz": {"by_the_defects": 0.29, "by_their_mass_alone": 0.013, "by_their_bonds_alone": 0.28, "in_the_pure_crystal": 4.2}, "1 THz": {"by_the_defects": 4.7, "by_their_mass_alone": 0.2, "by_their_bonds_alone": 5.4, "in_the_pure_crystal": 14}, "1.5 THz": {"by_the_defects": 28, "by_their_mass_alone": 0.9, "by_their_bonds_alone": 72, "in_the_pure_crystal": 31}, "2 THz": {"by_the_defects": 100, "by_their_mass_alone": 2.6, "by_their_bonds_alone": 100, "in_the_pure_crystal": 56}, "3 THz": {"by_the_defects": 140, "by_their_mass_alone": 11, "by_their_bonds_alone": 150, "in_the_pure_crystal": 120}, "4 THz": {"by_the_defects": 140, "by_their_mass_alone": 34, "by_their_bonds_alone": 130, "in_the_pure_crystal": 190}}}, "lowest_resonance": {"frequency_THz": 2.2}, "the_guest's_neighbours": [{"to": "1 O", "distance_Å": 1.28, "stretching_constant_eV_per_Å2": 36.8}, {"to": "1 O", "distance_Å": 1.31, "stretching_constant_eV_per_Å2": 26.8}, {"to": "1 O", "distance_Å": 1.32, "stretching_constant_eV_per_Å2": 24.6}, {"to": "2 O", "distance_Å": 3.12, "stretching_constant_eV_per_Å2": -0.6}, {"to": "1 O", "distance_Å": 3.4, "stretching_constant_eV_per_Å2": -0.4}], "In's_neighbours_in_the_pure_crystal": [{"to": "2 O", "distance_Å": 2.14, "stretching_constant_eV_per_Å2": 5.8}, {"to": "2 O", "distance_Å": 2.21, "stretching_constant_eV_per_Å2": 3.5}, {"to": "2 O", "distance_Å": 2.23, "stretching_constant_eV_per_Å2": 3.3}], "principal_stiffnesses_against_moving_that_atom_alone_eV_per_Å2": {"C": [22.1, 54.5, 68.0], "In in the pure crystal": [12.3, 15.7, 18.3]}}}, "agreement": "At 300 K, 1e20 of these defects per cm³ lower the mean conductivity by 34% in r²SCAN, 33% in HSE06 and 34% in PBEsol. So the methods agree closely on the added resistivity, whose largest value is 1.08 times the smallest. Beside that of the In that it replaces, the guest's mean stiffness is 207% higher in r²SCAN, 229% higher in HSE06 and 212% higher in PBEsol. In every method the change of the bonds alone scatters more than that of mass. The lowest resonance is at 2.3 THz in r²SCAN, 2.3 THz in HSE06 and 2.2 THz in PBEsol.", "structure": {"host": {"cell_in_Å": {"r²SCAN": {"a": 10.176}, "HSE06": {"a": 10.151}, "PBEsol": {"a": 10.17}}, "sites_in_r²SCAN": [["In", "8a", 0.0, 0.0, 0.0], ["In", "24d", 0.2838, 0.0, 0.25], ["O", "48e", 0.0954, 0.1402, 0.6321]], "starting_structure": "a measured one from the Crystallography Open Database"}, "the_guest's_place_in_r²SCAN_as_fractions_of_the_cell": [0.189, 0.959, 0.29], "nearby_atoms_in_r²SCAN_in_Å_from_the_guest_with_x_along_a_and_y_in_the_plane_of_a_and_b": [["C", 0.0, 0.0, 0.0], ["O", 0.86, -0.69, 0.63], ["O", -0.51, -0.4, -1.14], ["O", -0.51, 1.09, 0.54], ["In", -1.99, 0.4, 2.24], ["In", -2.02, -2.22, -0.7], ["O", 2.26, 1.94, 0.91], ["O", 2.3, -1.17, -1.77], ["O", -2.89, -1.01, 0.83], ["O", -0.49, -0.93, 3.12], ["In", 0.52, -2.49, 2.13], ["O", 1.85, 1.86, -2.12], ["In", 0.7, 2.6, 2.13], ["In", 0.7, -1.81, -2.94], ["O", -1.01, -3.3, 0.81], ["In", -1.94, 0.45, -2.96], ["In", -1.96, 3.0, -0.12]]}, "notes": {"on all the methods": ["These values are for this defect alone, spread at random, with no clusters or precipitates. The higher concentrations may be far more than the crystal can dissolve.", "A charged defect comes with free carriers or with other defects that balance its charge, and their own scattering is left out, as is any heat that carriers conduct. For a shallow dopant, the free carriers can scatter more than the dopant does.", "The charge's pull on the ions is included only within the supercell. In 16 tests in r²SCAN, carrying it on to 11 Å by Coulomb's law typically raised the added resistivity by about 10% (from −4 to +21%), so it's probably a little low here, unless other charges screen that pull. The rates at the lowest frequencies typically rose by half, and at most nearly threefold, while some others fell. In 56 more tests it moved the lowest resonance by over 10% in about a tenth, and at most by a factor of two.", "In r²SCAN the guest has moved 1.1 Å off the site of the In that it replaces, so it isn't a plain substitution, and is more like an interstitial beside a vacancy.", "Spin–orbit coupling is left out.", "In r²SCAN, the added resistivity at 1e20 per cm³ changes by 3.5% without the finest mesh of wavevectors, by relaxation times, and by 8.2% if the second neighbours' own force constants come from the strain alone.", "The pure crystal's own force constants and scattering rates were calculated once beforehand, in 3,267 core-hours, which the runs below leave out.", "VASP prints its BRMIX warning once in a charged cell's first, rough run, since that starts from neutral atoms' density. That one is harmless."], "on r²SCAN": ["An atom beside the defect is held so loosely that it would move by 0.15 Å (root mean square) along its softest direction at 300 K, against 0.07 Å in the pure crystal. Harmonic force constants describe that poorly, so these values are rough."], "on HSE06": ["An atom beside the defect is held so loosely that it would move by 0.15 Å (root mean square) along its softest direction at 300 K, against 0.07 Å in the pure crystal. Harmonic force constants describe that poorly, so these values are rough."], "on PBEsol": ["An atom beside the defect is held so loosely that it would move by 0.16 Å (root mean square) along its softest direction at 300 K, against 0.08 Å in the pure crystal. Harmonic force constants describe that poorly, so these values are rough."]}, "run_times": ["r²SCAN relaxation in VASP (80 atoms): 1,407 s on 16 vCPUs (Intel Xeon).", "r²SCAN force constants in VASP, 7 runs (80 atoms): 706 to 4,349 s each on 16 vCPUs (AMD EPYC, Intel Xeon).", "the change in the force constants, and the supercell's stability, 10 runs: 2 to 3 s each on 4 vCPUs (AMD EPYC, Intel Xeon).", "r²SCAN relaxation in VASP, 2 runs (160 atoms): 516 to 2,115 s each on 32 vCPUs (AMD EPYC).", "r²SCAN force constants in VASP, 18 runs (160 atoms): 1,361 to 4,873 s each on 32 vCPUs (AMD EPYC, Intel Xeon).", "the T-matrix, and the Boltzmann equation in phono3py, 3 runs: 222 to 439 s each on 16 vCPUs (AMD EPYC, Intel Xeon).", "the scattering's phase shifts, for any resonances, 3 runs: 69 to 97 s each on 16 vCPUs (AMD EPYC).", "HSE06 relaxation in VASP (80 atoms): 1,473 s on 32 vCPUs (AMD EPYC).", "HSE06 force constants in VASP, 13 runs (80 atoms): 1,278 to 2,550 s each on 32 vCPUs (AMD EPYC, Intel Xeon).", "PBEsol relaxation in VASP (80 atoms): 266 s on 16 vCPUs (AMD EPYC).", "PBEsol force constants in VASP, 2 runs (80 atoms): 2,382 to 2,818 s each on 16 vCPUs (Intel Xeon)."]}